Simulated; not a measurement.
{"formula": "Ca2Nb2O7", "space_group": "Fd-3m", "property": "point defect", "of": {"defect": "O vacancy", "site": ["O", "8a", 0.125, 0.125, 0.125]}, "method": {"name": "HSE06 supercell at one k-point, with the atoms held where r²SCAN left them after a search in PBEsol, and corrected for its size", "program": "VASP 6.6.1, with our DFT code for the band gap and the permittivities, and pydefect 0.10.1 for the correction", "known_error": "Seven anion vacancies' levels were 0.5 eV from measured ones on average."}, "notes": ["In such a compound of Nb, HSE06's gap may be too wide as well as too narrow, and the levels' depths err with it.", "The remaining notes are on the crystal's structure and ground state.", "A real form can lie above another if it is made at high pressure or temperature. DFT can also misrank two forms, as r²SCAN puts rutile above anatase, and hcp Co above bcc.", "The gap in r²SCAN is typically 20 to 30% too narrow, by our tests."], "caution": "Some of these results are doubtful; see the notes after them.", "values": {"host_band_gap_eV": 2.92, "stable_charges": [2, 0], "further_charges_may_be_stable": true, "transition_levels": [{"charges": "+2/0", "above_valence_band_eV": 2.38, "below_conduction_band_eV": 0.55}]}, "structure": {"origin_choice": 2, "cell": {"a": 10.435}, "sites": [["Ca", "16c", 0, 0, 0], ["Nb", "16d", 0.5, 0.5, 0.5], ["O", "8a", 0.125, 0.125, 0.125], ["O", "48f", 0.4325, 0.125, 0.125]], "relaxed_in": "r²SCAN", "starting_structure": "a calculated one from the Materials Project"}, "ground_state": {"method": "r²SCAN", "program": "our DFT code", "energy_above_hull_meV_per_atom": 40, "magnetic_order": "none"}, "notes_on_the_results": {"notes": ["The perfect crystal gains by a distortion that a defect or a carrier set off in another calculation, so it is probably unstable at 0 K, and these numbers are for the undistorted form.", "Charges from +2 to 0 were calculated, in a supercell of 88 atoms whose images lie 10.4 Å apart. There, at one mean-value k-point, away from Γ, VASP relaxed seven defect structures with PBEsol, and then, with r²SCAN, the best at each charge that the defect held. A relaxation stops, often at its first step in the second functional, once it is predicted to gain under 4 meV more in the first or 8 meV in the second, and that gain is counted. One that runs out of steps may have up to 50 meV left. The size correction (after Kumagai and Oba) uses a static permittivity taken as over 200. In our DFT code's perturbation theory with r²SCAN a polar vibration is imaginary, at 76i cm⁻¹, so the crystal has no static permittivity of its own, and that vibration is taken as real and very soft. Of two sites it is on the one that is lowest at a charge of +2, by 1.17 eV in PBEsol. Its other charges were started only there, and on another site its levels may differ.", "VASP then ran HSE06 on four of the defect's structures and on the perfect cell, with the atoms held. Those are the states that were stable in r²SCAN or might become so, and the hybrid hasn't tested any other charge. The valence-band top is the perfect cell's highest level, moved by r²SCAN's step from its k-point to the true top, and the gap of 2.9 eV is HSE06's by our DFT code.", "As the Fermi level rises through the gap, the defect's charge goes from +2 to 0. (+2/0) lies 2.38 eV above the valence-band top and 0.55 eV below the conduction-band bottom. It takes more than one electron at once (negative U), and there the charge +1 lies 0.26 eV higher. No negative state was found to be stable in the gap.", "Counting from the valence-band top, the study from r²SCAN's energies, in the same gap, has (+2/0) at 2.23 eV.", "At a charge of +2, its 4 nearest Ca (at first 2.26 Å away) move about 0.25 Å outwards. At a charge of 0, its 4 nearest Ca (at first 2.26 Å away) move about 0.25 Å outwards.", "No run was made at a negative charge, since the search stops where PBEsol shows no level of the defect's own for more electrons, so such a state isn't ruled out.", "The remaining notes are on the crystal's structure and ground state.", "The crystal lies 40 meV per atom above another structure of this formula, in space group Pna2_1."]}, "run_times": {"this_property": ["Our DFT code, r²SCAN single point (22 atoms, 3×3×3 k-mesh): 6 s on 4 vCPUs (Intel Xeon 6975P-C).", "Our DFT code, HSE06 single point (22 atoms, 3×3×3 k-mesh): 26 s on 16 vCPUs (AMD EPYC).", "Our DFT code, r²SCAN single point with band energies (22 atoms, 4×4×4 k-mesh, bands at 4 k-points): 14 s on 4 vCPUs (AMD EPYC).", "Our DFT code, r²SCAN DFPT Γ-point phonons, permittivity and Born charges with their ground state (22 atoms, 4×4×4 k-mesh, further k-points of its own for the field's response): 47 s on 16 vCPUs (AMD EPYC).", "pydefect, finite-size charge corrections, 14 runs: 2 to 6 s each on 4 vCPUs, summing to 42 s.", "Its runs, timed or not, include those on the perfect crystal, and the semilocal search for the defect's structures."]}}